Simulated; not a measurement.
{"formula": "Co3Pt", "space_group": "Pmmn", "property": "orbital make-up of the electronic states", "method": {"name": "r²SCAN, with Löwdin's projections of the states", "program": "our DFT code", "known_error": "In our tests on 61 crystals, our DFT code and VASP agreed within 0.05 eV on a centre and 1 point on a share nine times in ten, but another choice of orbitals often changes a share by 10 to 60% of itself, and typically moves a centre by 0.1 eV, or by 0.3 for an early metal's d and 0.7 for a metal's p."}, "notes": ["Our DFT code projects the states on free atoms' orbitals, made orthogonal by Löwdin's method, and our own script averages over energy, so counts and shares are approximate.", "A shell's centre is the mean energy of the middle 80% of its filled states, over all its element's atoms, and its marks are the means around their 10% and 90% points. Its count includes its share of the bonds, so a formally empty shell has one too.", "Energies are from the Fermi level, and states are counted down to −12 eV. A shell may have gaps between its marks, so its centre is a mean and needn't be a level. Weight in a distant band can pull a mark far out, and the centre too.", "Densities of states are of both spins, and are converged to about 5%, except beside narrow peaks and in dips. Those at the Fermi level are averaged over about 0.1 eV, so beside a steep edge they take in its tail.", "The rest of the states lies in shells that aren't named, such as most elements' outer s, or in no orbital, as between the atoms. Most metals' empty p shells aren't projected on, so their neighbours' counts and shares take in part of that weight.", "These states are calculated without spin–orbit coupling, which would split Pt 5d.", "The remaining notes are on the crystal's structure and ground state.", "r²SCAN puts the magnetic metals Cr, Fe and Co too low in energy beside many of their compounds, so one that has been made can seem unstable, most of all where that element is among its competing phases.", "r²SCAN can give a metal moments that are too large, or that the real one lacks, and can choose the wrong order."], "caution": "The crystal's structure or ground state is in some doubt; see the notes after the results.", "structure": {"origin_choice": 2, "cell": {"a": 4.118, "b": 5.183, "c": 4.495}, "sites": [["Co", "2a", 0.25, 0.25, 0.1904], ["Co", "4e", 0.25, 0.5026, 0.6573], ["Pt", "2b", 0.25, 0.75, 0.1605]], "relaxed_in": "r²SCAN", "starting_structure": "a calculated one from the Alexandria database"}, "values": {"filled_shells": {"Co 3d": {"electrons_per_atom": 7.7, "centre_eV": -2.7, "lower_mark_eV": -5.1, "upper_mark_eV": -0.8}, "Pt 5d": {"electrons_per_atom": 9.0, "centre_eV": -4.06, "lower_mark_eV": -6.0, "upper_mark_eV": -1.3}}, "states_at_the_fermi_level_per_eV_per_atom": 0.51, "mean_states_per_eV_per_atom_in_ranges_from_the_fermi_level": {"−1.5 to 0 eV": 1.27, "−0.3 to 0 eV": 0.7, "0 to 0.3 eV": 0.51, "0 to 1.5 eV": 1.06}, "shares_at_the_fermi_level_percent": {"Co 3d": 72, "Pt 5d": 10, "the rest": 18}, "states_at_the_fermi_level_per_eV_per_atom_of_its_element": {"Co 3d": 0.49, "Pt 5d": 0.2}}, "ground_state": {"method": "r²SCAN", "program": "our DFT code", "energy_above_hull_meV_per_atom": 21, "magnetic_order": "ferromagnetic"}, "notes_on_the_results": {"notes": ["Within 1.5 eV of the Fermi level the density of states, per eV and atom and averaged over about 0.1 eV, is highest (2.21) at −1.35 eV. It stays above half of that from −2.28 to −0.73 eV, which reaches beyond those 1.5 eV. Within 1.5 eV of the Fermi level it is lowest (0.48) at +0.10 eV.", "The remaining notes are on the crystal's structure and ground state.", "The crystal lies 21 meV per atom above another structure of this formula, one from the Materials Project in space group P6_3/mmc."]}, "run_times": {"this_property": ["Our DFT code, r²SCAN single point with density of states (8 atoms, 504 k-points, 3,120-point k-mesh for the density of states, spin-polarised): 47 s on 16 vCPUs (AMD EPYC)."]}}